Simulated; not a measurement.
{"formula": "Zr(HPO4)2", "space_group": "I4_1cd", "property": "phonon spectrum", "method": {"name": "harmonic phonons by finite displacements in r²SCAN", "program": "The DFT code for the forces and phonopy 4.13 for the interpolation, with our own scripts for the force constants and sums", "known_error": "In our tests of r²SCAN on insulators without moments, the highest optical frequency at Γ, without any longitudinal shift, was typically 1.3% from the measured one (91 crystals) and the entropy at 298 K 1.2% (62), with nine in ten within about 6 and 4%, but one soft polar mode was 30% too low."}, "notes": ["The force constants are from frozen waves at 4 distinct wavevectors, on a superlattice that is at least 19 Å across.", "The LO–TO splitting is from Born charges and ε∞ found by perturbation theory with r²SCAN.", "The sums over the modes are given whether or not the crystal survives to each temperature, and leave out anharmonicity and thermal expansion.", "An instability between the calculated wavevectors could be missed, as could a weak one to a uniform strain.", "The Debye temperature is that of a Debye spectrum with the same mean frequency, and can lie far from the usual one, which rests on the sound waves.", "The dispersion's lines are in the reciprocal axes of the conventional cell, and run from Γ up to the wave that doubles the primitive cell. A point with * is interpolated, which is least sure for the lowest branches, and can make a real mode imaginary. At ζ = 0 the longitudinal modes have their shift for that direction. Only the lowest and the highest modes are listed, and … stands for the rest.", "Wavevectors q are in the reciprocal axes of the conventional cell.", "The remaining notes are on the crystal's structure and ground state.", "The gap in r²SCAN is typically 20 to 30% too narrow, by our tests."], "caution": "Some of these results are doubtful; see the notes after them.", "structure": {"cell": {"a": 11.334, "c": 10.802}, "sites": [["Zr", "8a", 0, 0, 0], ["H", "16b", 0.2065, 0.2366, 0.3417], ["P", "16b", 0.0393, 0.1963, 0.2528], ["O", "16b", 0.0053, 0.1293, 0.865], ["O", "16b", 0.0173, 0.3177, 0.7475], ["O", "16b", 0.0199, 0.1293, 0.1333], ["O", "16b", 0.1789, 0.21, 0.261]], "relaxed_in": "r²SCAN", "starting_structure": "a measured one from the Crystallography Open Database"}, "values": {"has_imaginary_modes": null, "highest_frequency_cm-1": 3633, "optical_frequencies_at_gamma_cm-1": [21, 21, 29, 29, 43, 78, 82, 83, 87, 94, 94, 106, 106, 110, 115, 115, 116, 116, 118, 125, 125, 135, 135, 141, 142, 148, 148, 156, 159, 160, 160, 177, 179, 194, 194, 196, 207, 214, 222, 226, 226, 249, 249, 251, 254, 255, 260, 260, 261, 281, 281, 297, 313, 313, 321, 328, 346, 350, 359, 360, 360, 367, 367, 372, 374, 376, 376, 380, 383, 383, 387, 389, 398, 487, 494, 494, 501, 506, 506, 506, 510, 521, 521, 527, 529, 529, 538, 541, 545, 556, 559, 562, 562, 567, 568, 576, 576, 592, 592, 597, 599, 606, 609, 613, 613, 895, 895, 897, 899, 900, 915, 915, 932, 1061, 1061, 1062, 1065, 1067, 1068, 1068, 1070, 1070, 1070, 1074, 1074, 1075, 1078, 1078, 1081, 1081, 1082, 1093, 1093, 1096, 1102, 1124, 1124, 1124, 1132, 1132, 1134, 1149, 1260, 1267, 1282, 3586, 3587, 3613, 3613, 3614, 3614, 3630, 3633], "frequencies_at_zone_boundary_cm-1": {"q = (0, 0, 1)": [5, 5, 37, 37, 46, 46, 59, 59, 76, 76, 82, 82, 86, 86, 98, 98, 113, 113, 116, 116, 117, 117, 127, 127, 137, 137, 141, 141, 151, 151, 160, 160, 170, 170, 175, 175, 184, 184, 198, 198, 221, 221, 223, 223, 254, 254, 257, 257, 258, 258, 264, 264, 280, 280, 317, 317, 326, 326, 336, 336, 352, 352, 364, 364, 367, 367, 369, 369, 378, 378, 383, 383, 389, 389, 390, 390, 488, 488, 499, 499, 509, 509, 514, 514, 522, 522, 531, 531, 536, 536, 538, 538, 559, 559, 564, 564, 565, 565, 574, 574, 596, 596, 603, 603, 604, 604, 612, 612, 897, 897, 898, 898, 914, 914, 918, 918, 1058, 1058, 1063, 1063, 1066, 1066, 1069, 1069, 1072, 1072, 1078, 1078, 1082, 1082, 1086, 1086, 1086, 1086, 1104, 1104, 1108, 1108, 1118, 1118, 1126, 1126, 1145, 1145, 1236, 1236, 1277, 1277, 3586, 3586, 3616, 3616, 3617, 3617, 3631, 3631], "q = (1/2, 1/2, 0)": [26, 26, 56, 56, 62, 62, 67, 67, 73, 73, 85, 85, 92, 92, 96, 96, 107, 107, 109, 109, 113, 113, 117, 117, 129, 129, 146, 146, 152, 152, 160, 160, 160, 160, 182, 182, 191, 191, 207, 207, 213, 213, 222, 222, 238, 238, 247, 247, 258, 258, 283, 283, 285, 285, 311, 311, 312, 312, 352, 352, 362, 362, 365, 365, 366, 366, 375, 375, 379, 379, 383, 383, 388, 388, 390, 390, 492, 492, 503, 503, 512, 512, 515, 515, 522, 522, 526, 526, 531, 531, 542, 542, 557, 557, 559, 559, 570, 570, 574, 574, 592, 592, 603, 603, 605, 605, 612, 612, 896, 896, 906, 906, 908, 908, 920, 920, 1061, 1061, 1065, 1065, 1068, 1068, 1071, 1071, 1074, 1074, 1076, 1076, 1076, 1076, 1082, 1082, 1086, 1086, 1102, 1102, 1104, 1104, 1119, 1119, 1130, 1130, 1145, 1145, 1241, 1241, 1276, 1276, 3586, 3586, 3614, 3614, 3616, 3616, 3631, 3631], "q = (1/2, 0, 1/2)": [43, 43, 63, 63, 64, 64, 70, 70, 82, 82, 89, 89, 93, 93, 97, 97, 110, 110, 115, 115, 117, 117, 122, 122, 132, 132, 133, 133, 147, 147, 153, 153, 169, 169, 178, 178, 186, 186, 197, 197, 209, 209, 224, 224, 238, 238, 255, 255, 267, 267, 281, 281, 293, 293, 309, 309, 323, 323, 342, 342, 354, 354, 358, 358, 370, 370, 372, 372, 380, 380, 382, 382, 385, 385, 391, 391, 492, 492, 503, 503, 507, 507, 513, 513, 521, 521, 524, 524, 536, 536, 539, 539, 556, 556, 562, 562, 569, 569, 572, 572, 598, 598, 601, 601, 607, 607, 611, 611, 897, 897, 901, 901, 908, 908, 921, 921, 1062, 1062, 1064, 1064, 1067, 1067, 1069, 1069, 1071, 1071, 1076, 1076, 1079, 1079, 1081, 1081, 1093, 1093, 1098, 1098, 1105, 1105, 1116, 1116, 1134, 1134, 1141, 1141, 1258, 1258, 1267, 1267, 3596, 3596, 3599, 3599, 3626, 3626, 3628, 3628]}, "dispersion_cm-1": {"(ζ, 0, 0)": {"ζ = 0": [0, 0, 0, 21, 21, 29, 29, 43, 78, 82, 83, 87, 94, 94, 106, 107, 110, 115, "…", 3613, 3613, 3614, 3618, 3630, 3633], "ζ = 1/2*": [22, 24, 27, 37, 51, 60, 65, 67, 71, 79, 81, 85, 87, 95, 95, "…", 3615, 3615, 3617, 3631, 3632], "ζ = 1": [5, 5, 37, 37, 46, 46, 59, 59, 76, 76, 82, 82, 86, 86, 98, 98, 113, 113, 116, 116, 117, 117, 127, 127, 137, 137, 141, 141, 151, 151, "…", 1277, 1277, 3586, 3586, 3616, 3616, 3617, 3617, 3631, 3631]}, "(ζ, ζ, 0)": {"ζ = 0": [0, 0, 0, 21, 21, 29, 29, 43, 78, 82, 83, 87, 94, 94, 106, 107, 110, 115, "…", 3613, 3613, 3614, 3618, 3630, 3633], "ζ = 1/4*": [27, 28, 40, 45, 45, 49, 50, 54, 71, 79, 86, 87, 88, 88, 101, "…", 3614, 3614, 3618, 3631, 3632], "ζ = 1/2": [26, 26, 56, 56, 62, 62, 67, 67, 73, 73, 85, 85, 92, 92, 96, 96, 107, 107, 109, 109, 113, 113, 117, 117, 129, 129, 146, 146, 152, 152, "…", 1276, 1276, 3587, 3587, 3614, 3614, 3616, 3616, 3631, 3631]}, "(0, 0, ζ)": {"ζ = 0": [0, 0, 0, 21, 21, 29, 29, 43, 78, 82, 83, 87, 94, 94, 106, 106, 110, 115, 115, 116, 116, 118, "…", 3600, 3613, 3613, 3614, 3614, 3630, 3633], "ζ = 1/2*": [38, 38, 54, 54, 58, 68, 68, 73, 76, 76, 77, 80, 97, 97, 105, 107, 113, 115, 115, 119, 119, 119, "…", 3596, 3596, 3605, 3626, 3626, 3627, 3629], "ζ = 1": [5, 5, 37, 37, 46, 46, 59, 59, 76, 76, 82, 82, 86, 86, 98, 98, 113, 113, 116, 116, 117, 117, 127, 127, 137, 137, 141, 141, 151, 151, "…", 1277, 1277, 3586, 3586, 3616, 3616, 3617, 3617, 3631, 3631]}}, "density_of_states": {"bin_width_cm-1": 200, "percent_of_modes": [25, 24, 17, 4, 5, 18, 3, 0, 0, 0, 0, 0, 0, 0, 0, 0, 0, 1, 4]}, "mean_frequency_cm-1": 676, "mean_frequency_by_element_cm-1": {"Zr": 238, "H": 1644, "P": 652, "O": 495}, "debye_temperature_of_the_mean_frequency_K": 1297, "widest_gap_cm-1": 2304, "branch_groups": [{"branches": 76, "range_cm-1": [0, 398], "kinetic_energy_percent": {"O": 73, "Zr": 15}}, {"branches": 16, "range_cm-1": [487, 545], "kinetic_energy_percent": {"O": 48, "H": 31, "P": 20}}, {"branches": 8, "range_cm-1": [555, 578], "kinetic_energy_percent": {"O": 63, "P": 28}}, {"branches": 8, "range_cm-1": [591, 613], "kinetic_energy_percent": {"O": 51, "P": 24, "H": 21}}, {"branches": 8, "range_cm-1": [895, 932], "kinetic_energy_percent": {"O": 64, "P": 34}}, {"branches": 28, "range_cm-1": [1058, 1149], "kinetic_energy_percent": {"O": 55, "H": 24, "P": 21}}, {"branches": 4, "range_cm-1": [1220, 1282], "kinetic_energy_percent": {"O": 61, "P": 35}}, {"branches": 8, "range_cm-1": [3586, 3633], "kinetic_energy_percent": {"H": 94}}], "zero_point_energy_meV_per_atom": 125.7, "vibrational_free_energy_meV_per_atom": {"50 K": 125, "100 K": 124, "200 K": 115, "298 K": 101, "600 K": 30, "1000 K": -114}, "vibrational_entropy_J_per_K_mol_atoms": {"50 K": 1.7, "100 K": 4.9, "200 K": 11.1, "298 K": 16.4, "600 K": 28.7, "1000 K": 39.6}, "isochoric_heat_capacity_J_per_K_mol_atoms": {"50 K": 3.0, "100 K": 6.5, "200 K": 11.6, "298 K": 14.9, "600 K": 20.1, "1000 K": 22.3}, "isochoric_specific_heat_at_298_K_J_per_g_K": 0.683, "mean_on_site_force_constant_N_per_m": {"Zr": 415, "H": 270, "P": 1050, "O": 401}, "rms_displacement_along_one_axis_at_298_K_Å": null, "rms_displacement_along_one_axis_at_0_K_Å": null, "rms_displacement_by_axis_at_298_K_Å": null}, "ground_state": {"method": "r²SCAN", "program": "dft", "energy_above_hull_meV_per_atom": 2, "magnetic_order": "none"}, "notes_on_the_results": {"notes": ["The mode of 5 cm⁻¹ at the zone-boundary point q = (0, 0, 1) is within the calculation's noise of zero, and so might be imaginary.", "The optical frequencies at Γ are without the shift of the longitudinal modes, which takes none above the highest.", "The zone's boundary is listed only where a wave doubles the cell. The softest mode there has 90% of its kinetic energy on O. O moves furthest.", "A mode at Γ or on the zone's boundary is too soft, beside the calculation's noise, to be sure of its frequency or that it's real, so the displacements are unsettled and may be far off, and the sums at 50 to 200 K are less sure than the rest."]}, "run_times": {"this_property": ["r²SCAN single point (52 atoms, 24 k-points): 43 s on 4 vCPUs (AMD EPYC).", "r²SCAN single point, 179 runs: from 11 s (52 atoms, 24 k-points) to 81 s (104 atoms, 12 k-points) on 16 vCPUs, summing to 87 min.", "r²SCAN DFPT permittivity and Born charges with their ground state (52 atoms, 3×3×3 k-mesh, further k-points of its own for the field's response): 46 s on 16 vCPUs (Intel Xeon).", "phonopy, phonon spectrum and thermal properties from given force constants (52 atoms): 18 s on 4 vCPUs (Intel Xeon).", "phonopy, phonon density of states from given force constants (52 atoms): 3 s on 4 vCPUs (Intel Xeon).", "phonopy, phonon dispersion from given force constants (52 atoms): 3 s on 4 vCPUs (Intel Xeon).", "Together these used 23 vCPU-hours."]}}